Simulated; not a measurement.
{"formula": "Tl2PbCrCl6", "space_group": "P-1", "property": "band gap", "method": {"name": "HSE06, without phonons or spin–orbit coupling, but for the values that name the coupling", "program": "dft", "known_error": "In our tests on 44 magnetic insulators of 3d metals, HSE06 missed the measured gap, mostly an edge of absorption, by 0.7 eV on average, and was usually too wide."}, "notes": ["Whether the gap is direct is judged in the zone of the magnetic cell, which is twice as large as the crystal's primitive cell and folds its bands.", "Excitations within a partly filled d shell can absorb light far below this gap.", "That is with the moments along c, and is only an estimate, since a magnet's band edges may be other states in the two methods.", "The remaining notes are on the crystal's structure and ground state.", "r²SCAN+U+rVV10 can choose the wrong magnetic order, or give one to a crystal that really has none."], "structure": {"cell": {"a": 7.145, "b": 7.08, "c": 7.422, "alpha": 62.77, "beta": 60.94, "gamma": 89.56}, "sites": [["Tl", "2i", 0.2355, 0.7337, 0.5004], ["Pb", "1a", 0, 0, 0], ["Cr", "1e", 0.5, 0.5, 0], ["Cl", "2i", 0.2098, 0.3533, 0.9843], ["Cl", "2i", 0.2171, 0.2817, 0.4922], ["Cl", "2i", 0.3655, 0.8185, 0.9626]], "relaxed_in": "r²SCAN+U+rVV10 (U = 1 eV on Cr)", "starting_structure": "a calculated one from the Alexandria database"}, "values": {"band_gap_eV": 2.76, "gap_type": "indirect", "least_direct_gap_eV": 2.8, "band_gap_with_spin_orbit_eV": 2.68, "sizes_of_the_largest_moments_within_atomic_spheres_μB": {"Cr": 3.44}}, "ground_state": {"method": "r²SCAN+U+rVV10", "program": "dft", "energy_above_hull_meV_per_atom": 47, "band_gap_eV": 1.34, "band_gap_with_spin_orbit_eV": 1.26, "magnetic_order": "antiferromagnetic"}, "notes_on_the_results": {"notes": ["The gap with spin–orbit coupling is HSE06's, less the 0.08 eV that the coupling takes from the gap in r²SCAN+U+rVV10 on this structure."]}, "run_times": {"this_property": ["HSE06 single point with band energies (20 atoms, 18 k-points, bands at 6 k-points, spin-polarised): 69 s on 32 vCPUs (Intel Xeon)."]}}